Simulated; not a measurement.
{"formula": "Sb4(P2Se6)3", "space_group": "P2_1/c", "property": "point defect", "of": {"defect": "Cl on Se's site", "site": ["Se", "4e", 0.1578, 0.6498, 0.1077]}, "method": {"name": "r²SCAN+rVV10 supercell at one k-point, searched from several starting structures in PBEsol, corrected for its size, and set against HSE06's band edges", "program": "VASP 6.6.1, with our DFT code for the band edges and the permittivity, and pydefect 0.10.1 for the correction", "known_error": "Twenty donors' levels were 0.15 eV from measured ones on average, but the seven deeper than 0.1 eV were 0.4 off and the worst 1.4; formation energies were 0.5 eV off for Schottky and Frenkel pairs, nearly all in halides, and a like calculation of neutral oxygen vacancies was 0.8 eV off."}, "notes": ["Only the nearest neighbours are listed, so longer bonds may be left out.", "The remaining notes are on the crystal's structure and ground state.", "The gap in r²SCAN+rVV10 is typically 20 to 30% too narrow, by our tests."], "caution": "Some of these results are doubtful; see the notes after them.", "structure": {"cell": {"a": 9.553, "b": 7.49, "c": 22.884, "beta": 113.64}, "sites": [["Sb", "4e", 0.0531, 0.0906, 0.343], ["Sb", "4e", 0.3896, 0.2129, 0.6422], ["P", "4e", 0.0752, 0.0704, 0.1439], ["P", "4e", 0.2472, 0.6491, 0.6856], ["P", "4e", 0.4229, 0.5477, 0.9513], ["Se", "4e", 0.1255, 0.1526, 0.0608], ["Se", "4e", 0.1483, 0.0537, 0.8811], ["Se", "4e", 0.1491, 0.2258, 0.7176], ["Se", "4e", 0.1578, 0.6498, 0.1077], ["Se", "4e", 0.1985, 0.5766, 0.9575], ["Se", "4e", 0.2242, 0.7487, 0.2698], ["Se", "4e", 0.4327, 0.1423, 0.3829], ["Se", "4e", 0.4739, 0.5356, 0.7025], ["Se", "4e", 0.4823, 0.1834, 0.053]], "relaxed_in": "r²SCAN+rVV10", "starting_structure": "a calculated one from the Materials Project"}, "values": {"host_band_gap_eV": 2.07, "stable_charges": [1, -1], "further_charges_may_be_stable": true, "transition_levels": [{"charges": "+1/-1", "above_valence_band_eV": 1.28, "below_conduction_band_eV": 0.78}], "formation_energy_with_fermi_level_at_valence_band_top_eV": {"+1": -0.45, "-1": 2.12}, "formation_energy_with_fermi_level_in_mid_gap_eV": 0.58, "growth_for_these_energies": {"favours_the_defect": "most", "chemical_potentials_from_elements_at_0_K_eV": {"Cl": -1.2, "Se": -0.07}, "in_equilibrium_with": ["solid SbCl₃ from the Materials Project", "solid PSe from the Materials Project"]}}, "ground_state": {"method": "r²SCAN+rVV10", "program": "our DFT code", "energy_above_hull_meV_per_atom": 0, "magnetic_order": "none"}, "notes_on_the_results": {"notes": ["Charges from +1 to −1 were calculated, in a supercell of 112 atoms whose images lie 12.1 Å apart. There, at one mean-value k-point, away from Γ, VASP relaxed twelve defect structures with PBEsol, and then, with r²SCAN+rVV10, the best at each charge that the defect held. A relaxation stops, often at its first step in the second functional, once it is predicted to gain under 4 meV more in the first or 8 meV in the second, and that gain is counted. One that runs out of steps may have up to 50 meV left. The size correction (after Kumagai and Oba) uses a static permittivity of 13 to 50 by axis. Of three sites it is on the one that is lowest at a charge of +1, by 0.00 and 0.02 eV in PBEsol. Its other charges were started only there, and on another site its levels may differ. Of the nine sites that Se has, only three were calculated.", "Aligned by the mean electrostatic potential, HSE06's valence-band top lies 0.24 eV below r²SCAN+rVV10's, and its conduction-band bottom 0.18 eV above r²SCAN+rVV10's, whose gap is 1.65 eV with the supercell's settings. These values leave out spin–orbit coupling, which narrows the ground state's gap by 0.04 eV. Unless it is said below, a deep level stays put while those edges move, so its depth changes by that edge's shift.", "The level (+1/−1) is where those two charges cross, but the charge 0 may be stable between them, since the search for a trapped electron found only one that has at most a quarter of its orbital on any one atom, and whose depth this method can't give. Such a carrier can still be a small polaron that one atom shares with its neighbours. By r²SCAN or r²SCAN+rVV10, with the self-interaction taken out, most that we examined had over two thirds of their orbital on seven atoms. The charge of −1 may not be stable at all, since the state at a charge of 0 may lie lower.", "At a charge of +1, it has 1 P at 2.06 Å, where Se had 1 P at 2.23 Å and 1 Sb at 2.71 Å (of which 1 Sb is now 3.81 Å away), and lies 0.3 Å off the site, and one Sb atom has moved 0.9 Å away from the defect's site. At a charge of −1, it has 1 Sb at 2.57 Å, 1 P at 2.97 Å and 1 Se at 3.01 Å, where Se had 1 P at 2.23 Å and 1 Sb at 2.71 Å, and lies 0.8 Å off the site.", "These further numbers aren't settled. A state at a charge of 0 isn't counted, since a carrier might trap itself more deeply. If it is counted, then by r²SCAN+rVV10's own states, at +1, 0 and −1, the metastable (+1/0) lies 0.45 eV below the conduction-band bottom. At a charge of 0 the search for a trapped electron found one that is bound by 0.43 eV, but only 24% of it lies on its leading atom. The distortion that traps the electron costs 0.94 eV, so that its light would peak at 0.71 eV.", "Cl₂ is taken as no richer than at 1000 K and 1 bar, and all else is at 0 K. With the Fermi level less than 0.45 eV above the valence-band top its energy is below zero, so it would form until it had pushed the Fermi level back."]}, "run_times": {"this_property": ["Our DFT code, r²SCAN single point, 2 runs (56 atoms): 18 s (9 k-points) and 47 s (32 k-points) on 16 vCPUs (AMD EPYC).", "Our DFT code, r²SCAN single point with band energies, 4 runs (56 atoms): from 33 s (18 k-points, bands at 4 k-points) to 1.9 min (9 k-points, bands at 32 k-points) on 16 vCPUs, summing to 4.7 min.", "Our DFT code, HSE06 single point with band energies (56 atoms, 4 k-points, bands at 3 k-points): 2.7 h on 32 vCPUs (AMD EPYC).", "Our DFT code, r²SCAN DFPT Γ-point phonons, permittivity and Born charges with their ground state (56 atoms, 12 k-points, 24-point k-mesh for the density and further k-points of its own for the field's response): 22 min on 16 vCPUs (AMD EPYC).", "Our DFT code, r²SCAN DFPT Γ-point phonons with their ground state (56 atoms, 40 k-points): 34 min on 16 vCPUs (AMD EPYC).", "pydefect, finite-size charge corrections, 28 runs: 2 to 11 s each on 4 vCPUs, summing to 1.9 min.", "Its runs, timed or not, include those on the perfect crystal, and any on an element, but not those behind its hull of competing phases."]}}